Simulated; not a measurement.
{"series": "Sharp joins of CuAl2 and TiN", "what_changes": "their faces or their orientation, and with those the strains of the match", "about": "These values are gathered from the members' own records, and the series may have further members that aren't given here. A pair of members is compared in the methods that have both. The methods disagree on it if two put it in opposite orders, each by more than any stated margin, and it's otherwise too close to tell if one is within that margin. Signs are counted likewise. A percentage is null where the mean size is within the margin. Agreement between methods doesn't show that they're right.", "quantities": [{"quantity": "the specific resistance at 300 K, in fΩ m²", "methods_and_checks": ["Landauer transmission at zero bias between perfect leads, by plane-wave DFT, with every method on one structure. The value is 1/G − (1/G₁ + 1/G₂)/2, where G₁ and G₂ are the ballistic conductances of the two leads alone. This method missed its lab check. On sharp joins of 27 pairs of elemental metals, the main method differed from the resistances measured in cold, mostly sputtered multilayers by a factor of 1.8 on average, with 16 too high, and several off by over threefold. A magnet counted by a quarter of the sum of its two spins' resistances. Without the 4 pairs that mix most in those samples the mean factor was 1.6. Where two pairs' measurements differ by over 75%, it ordered them rightly 83% of the time. Through a layer of h-BN it was many orders of magnitude under the one measurement, whose transferred sheet may not have been in clean contact. We found no usable measurement for a conducting liner, a residue or a compound's join."], "members": [{"member": "N-terminated TiN(111) | Al-terminated CuAl2(110)", "note": "19:7 cells of TiN:CuAl2, with their closest rows of metal atoms 10° apart and strains of up to 1.4%. The given form has 18 atoms added to the upper CuAl2's perfect face. That takes diffusion, so a real interface needn't reach it. In r²SCAN, PBEsol and LAK: a crystal's potential in the slab strays from its bulk's by over 0.15 eV somewhere, so the slab may be too short.", "r²SCAN": 3.64, "PBEsol": 3.18, "LAK": 3.81}, {"member": "Ti-terminated TiN(111) | Al-terminated CuAl2(110)", "note": "19:7 cells of TiN:CuAl2, with their closest rows of metal atoms 10° apart and strains of up to 1.4%. The given form has 18 atoms added to the upper CuAl2's perfect face. That takes diffusion, so a real interface needn't reach it. The upper CuAl2 is Al-terminated as cut and when bare, but here its first layer is 17 Al + 2 Cu. In r²SCAN, PBEsol and LAK: a crystal's potential in the slab strays from its bulk's by over 0.15 eV somewhere, so the slab may be too short. Other forms, in r²SCAN: 2.75 (0.01 J/m² higher).", "r²SCAN": 2.77, "PBEsol": 2.86, "LAK": 2.69}, {"member": "TiN(001) | Al-terminated CuAl2(110)", "note": "12:5 cells of TiN:CuAl2, with their closest rows of metal atoms 16° apart and strains of up to 2.2%. In r²SCAN, PBEsol and LAK: a crystal's potential in the slab strays from its bulk's by over 0.15 eV somewhere, so the slab may be too short. Other forms, in r²SCAN: 2.04 (0.04 J/m² higher).", "r²SCAN": 2.01, "PBEsol": 1.92, "LAK": 2.05}], "agreement": {"margin": 0.02, "all methods": {"on_each_member's_sign": {"agree": 3, "disagree": 0}, "on_each_pair's_order": {"agree": 3, "disagree": 0}}, "PBEsol against r²SCAN": {"on_each_member's_sign": {"agree": 3, "disagree": 0}, "on_each_pair's_order": {"agree": 3, "disagree": 0}, "mean_difference": -0.153, "mean_absolute_difference_as_percent_of_the_mean_size": 7.6, "mean_absolute_difference_in_changes_between_members_as_percent_of_their_mean_size": 33.7}, "LAK against r²SCAN": {"on_each_member's_sign": {"agree": 3, "disagree": 0}, "on_each_pair's_order": {"agree": 3, "disagree": 0}, "mean_difference": 0.0433, "mean_absolute_difference_as_percent_of_the_mean_size": 3.4, "mean_absolute_difference_in_changes_between_members_as_percent_of_their_mean_size": 15.3}}}, {"quantity": "the work of adhesion (the least, where several interfaces were parted), in J/m²", "methods_and_checks": ["Plane-wave DFT, at 0 K, with the other methods as single points. Works of adhesion missed our lab check, on 12 similar pairs, nearly all with Cu. Clean cells at 0 K differed from the measurements, most of which were made hot, by 99% of their size on average (10 too high)."], "members": [{"member": "N-terminated TiN(111) | Al-terminated CuAl2(110)", "note": "19:7 cells of TiN:CuAl2, with their closest rows of metal atoms 10° apart and strains of up to 1.4%. The given form has 18 atoms added to the upper CuAl2's perfect face. That takes diffusion, so a real interface needn't reach it. ", "r²SCAN": 3.97, "PBEsol": 4.51, "RPBE": 3.01}, {"member": "Ti-terminated TiN(111) | Al-terminated CuAl2(110)", "note": "19:7 cells of TiN:CuAl2, with their closest rows of metal atoms 10° apart and strains of up to 1.4%. The given form has 18 atoms added to the upper CuAl2's perfect face. That takes diffusion, so a real interface needn't reach it. The upper CuAl2 is Al-terminated as cut and when bare, but here its first layer is 17 Al + 2 Cu.", "r²SCAN": 3.6, "PBEsol": 3.78, "RPBE": 3.08}, {"member": "TiN(001) | Al-terminated CuAl2(110)", "note": "12:5 cells of TiN:CuAl2, with their closest rows of metal atoms 16° apart and strains of up to 2.2%.", "r²SCAN": 1.13, "PBEsol": 1.29, "RPBE": 0.69}], "agreement": {"margin": 0.05, "all methods": {"on_each_member's_sign": {"agree": 3, "disagree": 0}, "on_each_pair's_order": {"agree": 2, "disagree": 1}}, "PBEsol against r²SCAN": {"on_each_member's_sign": {"agree": 3, "disagree": 0}, "on_each_pair's_order": {"agree": 3, "disagree": 0}, "mean_difference": 0.293, "mean_absolute_difference_as_percent_of_the_mean_size": 10.1, "mean_absolute_difference_in_changes_between_members_as_percent_of_their_mean_size": 13.4}, "RPBE against r²SCAN": {"on_each_member's_sign": {"agree": 3, "disagree": 0}, "on_each_pair's_order": {"agree": 2, "disagree": 1}, "mean_difference": -0.64, "mean_absolute_difference_as_percent_of_the_mean_size": 22.1, "mean_absolute_difference_in_changes_between_members_as_percent_of_their_mean_size": 18.3}}}]}